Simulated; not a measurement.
{"formula": "Rb4Ce3PuTe8", "space_group": "R-3m", "property": "magnetic ordering temperature, exchange couplings and magnons", "method": {"name": "r²SCAN+rVV10 fit to collinear orders' energies, with a classical Monte Carlo", "program": "The DFT code and UppASD 6.0.2", "known_error": "Our tests had too few crystals with such spins to give its error."}, "notes": ["These values belong to the calculated collinear order, which may well not be the real one, and another order would have others.", "The Curie–Weiss temperature is much rougher than an ordering temperature, and can have the wrong sign where couplings compete.", "The remaining notes are on the crystal's structure and ground state.", "r²SCAN leaves the 4f electron of trivalent Ce at the Fermi level, which can make an insulator a metal. A partly filled 4f shell has several states in r²SCAN, and a calculation can end in one that is up to 0.1 eV per atom above the lowest.", "A partly filled 5f shell has several states in r²SCAN, and a calculation can end in one that is up to 0.1 eV per atom above the lowest, with another gap and another ranking of the magnetic orders.", "Spin–orbit coupling, which is left out, splits the 5f bands of plutonium, and may change the band gap markedly.", "Beside the open 4f shell of trivalent Ce, Eu or Yb, the gap in r²SCAN+rVV10 usually opens at the 4f levels, and was 4 to 8 times too narrow in our tests on five oxides.", "r²SCAN+rVV10 can choose the wrong magnetic order, or give one to a crystal that really has none."], "caution": "Some of these results are doubtful; see the notes after them.", "structure": {"cell": {"a": 9.317, "c": 25.19}, "sites": [["Rb", "3a", 0, 0, 0], ["Rb", "9e", 0.5, 0, 0], ["Ce", "9d", 0.5, 0, 0.5], ["Pu", "3b", 0, 0, 0.5], ["Te", "6c", 0, 0, 0.2363], ["Te", "18h", 0.1684, 0.8316, 0.0979]], "relaxed_in": "r²SCAN+rVV10", "starting_structure": "a calculated one from the Alexandria database"}, "values": {"curie_temperature_K": null}, "ground_state": {"method": "r²SCAN+rVV10", "program": "dft", "energy_above_hull_meV_per_atom": 0, "magnetic_order": "ferrimagnetic"}, "notes_on_the_results": {"notes": ["The fit is too poor for any of the figures below to be given as a value. Such a misfit comes from couplings of more than two spins, from orbitals that are filled differently in different orders, or from longer couplings than could be fitted.", "The couplings are from the energies of collinear orders, with the relaxed crystal held. 19 runs were made, in cells of up to 32 atoms, of which 3 are left out, for moments that changed their sizes or directions. The k-meshes have 18 to 50 points.", "They are fitted to E = −Σ J e·e over pairs of unit vectors, so a positive J favours parallel spins. There are 7 couplings, out to 9.3 Å, which take in those of longer bonds. Of the couplings, 2 are too small to tell from none, and taken as none. The fit has no separate term for 2 bonds within that reach, the shortest at 9.32 Å, so their couplings are either missing or taken in by others. The fit misses the energies by 5.4 meV per spin, where those energies span 64 meV per spin. The spins are Ce 1.0 and Pu 5.0 μB, by the orders' net moments. Spin–orbit coupling is left out, and the functional describes the f moments of Ce and Pu badly, so what follows may be far from the truth.", "The chief couplings in meV, each with the first atom's number of such neighbours and how their spins lie: Ce–Ce −11.5 (4 at 4.66 Å, 67% opposed), −14.0 (4 at 8.07 Å, 67% opposed), +4.8 (4 at 8.82 Å, 67% opposed), +20.1 (4 at 9.32 Å, parallel); Ce–Pu −5.6 (2 at 8.07 Å, 67% opposed).", "All of one atom's couplings add up to: Ce +112, Pu +11.2 meV. In such a sum each counts as positive where it favours this order. In the model, parallel spins lie 53 meV per spin above this order, with the structure held.", "Cooled in UppASD, the model ends in a spiral or canted state, 9.9 meV per spin below this order. That gain is 18.7% of the cooled state's energy. In that state the Ce–Ce pairs at 4.66 Å that are parallel in this order have a mean cosine of −0.49, and the Ce–Ce pairs at 8.07 Å that are parallel in this order have a mean cosine of −0.49. The gain is under twice what the fit misses its own energies by, so it doesn't show which state is really lower.", "In a classical Monte Carlo (UppASD) the cooled state orders at 362 K, against 545 K in mean field. That state isn't the collinear order that was calculated. The order's stiffness depends on distant couplings, which stand in for all longer ones, so the Monte Carlo's figure is rough. The Curie–Weiss temperature is −47 K for these classical spins. In a ferrimagnet the Curie–Weiss temperature describes only the susceptibility far above the transition, and says little about the transition itself.", "With the same couplings, quantum spins that all had one S would have mean-field and Curie–Weiss temperatures (S + 1)/S times as large as these classical ones. But the model's moments differ in size, and if the real spins do too, no such factor holds.", "The remaining notes are on the crystal's structure and ground state.", "The ground state's moments on plutonium are the spins alone, without the orbital moments that spin–orbit coupling brings. The real moments on plutonium, and their order, may be quite different, or they may vanish."]}, "run_times": {"this_property": ["r²SCAN+rVV10 single point, 18 runs (spin-polarised): from 66 s (16 atoms, 50 k-points) to 71 min (32 atoms, 18 k-points) on 16 vCPUs, summing to 10 h.", "r²SCAN+rVV10 single point (32 atoms, 18 k-points, spin-polarised): 56 min on 32 vCPUs (Intel Xeon).", "r²SCAN+rVV10 single point, with its SCF unconverged (32 atoms, 18 k-points, spin-polarised): 12 min on 16 vCPUs (AMD EPYC).", "UppASD, classical Heisenberg Monte Carlo temperature scan with the model's ground state (4 spins and 30 couplings per cell, supercells of some thousands of spins): 41 s on 16 vCPUs (AMD EPYC).", "Together these used 193 vCPU-hours."]}}